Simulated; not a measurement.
{"formula": "La4BiSb2P", "space_group": "P2/m", "property": "band gap", "method": {"name": "HSE06, without phonons or spin–orbit coupling, but for the values that name the coupling", "program": "dft", "known_error": "In our tests HSE06 closed several narrow gaps, of up to 0.3 eV, and an optical one of 0.75 eV. A zero can also be false where the real crystal has a lower symmetry."}, "structure": {"cell": {"a": 7.883, "b": 4.543, "c": 7.898, "beta": 109.38}, "sites": [["La", "2m", 0.2379, 0, 0.7354], ["La", "2n", 0.2453, 0.5, 0.26], ["Bi", "1a", 0, 0, 0], ["Sb", "1e", 0.5, 0.5, 0], ["Sb", "1g", 0.5, 0, 0.5], ["P", "1f", 0, 0.5, 0.5]], "relaxed_in": "r²SCAN+rVV10", "starting_structure": "a calculated one from the Alexandria database"}, "values": {"band_gap_eV": 0.0, "band_gap_with_spin_orbit_eV": 0.0}, "ground_state": {"method": "r²SCAN+rVV10", "program": "dft", "energy_above_hull_meV_per_atom": 45, "band_gap_eV": 0.0, "band_gap_with_spin_orbit_eV": 0.0, "magnetic_order": "none"}, "notes_on_the_results": {"notes": ["The valence and conduction bands overlap, by at least 0.36 eV.", "When HSE06 is made self-consistent with spin–orbit coupling, any gap is still under 0.05 eV.", "The remaining notes are on the crystal's structure and ground state.", "Spin–orbit coupling takes the ground state's density of states at the Fermi level from 0.07 to 0.09 per eV per atom."]}, "run_times": {"this_property": ["HSE06 single point with band energies (8 atoms, 54 k-points, bands at 2 k-points): 26 s on 16 vCPUs (AMD EPYC).", "HSE06+SOC single point (8 atoms, 54 k-points): 3.0 min on 16 vCPUs (AMD EPYC).", "Together these used 56 vCPU-minutes."]}}